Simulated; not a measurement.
{"film": "MoSi2", "face": "tetragonal MoSi₂(110)", "precursor": "MoBr4", "co_reactants": ["SiH4", "H2"], "about": "A calculated cycle of thermal atomic layer deposition (ALD), in growth on one face of the film itself, so it says nothing of nucleation on another material. Its values are calculated, and use a measurement only where they say so. The precursor and the process may never have been tried, and volatility wasn't calculated. * marks an adsorbed species, (g) a gas and (s) a solid. Formulas show which atoms are joined, and no multiple bonds.", "caveat": "In rev-vdW-DF2's tests of this slab with Cl, CO and an adatom, a finer k-mesh than the energies' moved an energy of adsorption by up to 0.005 eV (0.2%), a wider cell (where the site was the same) by 0.007 eV (0.3%), and more held layers by 0.04 eV (2.1%), where the percentages are of those energies' mean size. The film is taken to be this form of the crystal, though it may grow in another, or be amorphous.", "series": ["Thermal ALD on tetragonal MoSi₂(110) with SiH4 and then H2, in which the metal's precursor changes", "Thermal ALD on tetragonal MoSi₂(110) from MoBr4, in which the co-reactant changes", "Thermal ALD from MoBr4 and SiH4 and then H2, in which the film or its face changes"], "conditions": "MoBr4 at 10 Pa for 2 s, then SiH4 at 100 Pa for 10 s, then H2 at 100 Pa for 10 s, each followed by 5 s in vacuum.", "method": {"slab": "The slab was cut from the crystal at rev-vdW-DF2's lattice (a = 3.215, c = 7.867 Å), and is 6.8 Å thick, with its lowest 50% of atoms held and Mo and Si outermost. In rev-vdW-DF2 its surface energy is 8% above that of the lowest face that was tried, (112), at chemical potentials midway between those of the film's equilibria with its two neighbouring solids.", "dft": "Plane-wave PAW DFT in our DFT code. Each adsorbed fragment and each step was calculated alone on a slab about 11 to 14 Å wide. Learned potentials proposed poses and paths, and rev-vdW-DF2 gave the structures and the adsorbates' harmonic vibrations. r²SCAN+rVV10, optB88-vdW and RPBE are single points on those. optB88-vdW is close kin to rev-vdW-DF2, so their agreement shows little. RPBE has no dispersion, and can leave a molecule unbound on those structures, which acts as a false barrier to its landing, so its kinetics means little for bulky precursors.", "network": "The steps were listed by rule: the loss of each ligand, the scissions of small fragments, chosen transfers of H and of ligands, and the ways to volatile products. A step outside that list may be faster. A metal complex or silane that any of our cycles doses is taken only in the pose in which it lands, even where a step makes it on the face. Some have a form that is lower by 0.2 to about 2 eV, so such a step can be far too slow.", "rates": "Harmonic transition-state theory, on the adsorbates' own modes less a saddle's lowest, with those under 50 cm⁻¹ raised to that, and ideal gases with their full entropy. There's no tunnelling, and equivalent paths count once. Diffusion and a molecule's landing in its adsorbed state are assumed to have no barrier. An atom joins or leaves a solid, with no barrier, as a bare adatom. On a flat face a lone one usually lies well above the solid, so the last ligand may leave more easily at a real step or island. A metal atom can also do so with one of the face's O, as at a kink, and in a further run with one halogen. Either can give etching, which may or may not be real. Where DFT's layers of a compound film's own elements, or of Al or Zn, gather into islands, atoms also pass straight between those and the solids, which can speed etching as well as growth, though a step's values are a lone adatom's. Other atoms first have to leave theirs.", "simulation": "Our own mean-field rate equations, with 15 sites a nm² and nothing fitted to measurements, ran from the clean face for up to 100 cycles. Residues can go on building up for thousands, so even a growth that isn't marked as still changing may later fall, or stop. By-products never return, one with a metal, Si or B but no C or H leaves no faster than its vapour pressure in that functional allows (where it isn't also a reactant, and the calculated solids and 100 Pa of O2 can make it up; RPBE's is often many powers of ten above the others', and can give false etching), and the face keeps its structure. In a cycle, residues stay on top and block the face, and a solid that their chemical potentials favour is only noted. The precursor was also run by itself, on the steps that all its cycles on this face share, and once more with its metal's carbides, nitrides, oxides and phosphides free to grow and one atomic layer of the film within reach. Any carbon of its own can also become graphite, with no barrier, in a third such run, and in no other. In those three its own O, and its N except on a nitride, are crowded as its other fragments are. No other solid has a surface of its own, so the model can miss the growth of an oxide that ends a real window. The cycles ended sooner only where they repeated exactly, or were very slow to integrate. Any others are marked as still changing if their deposit varied by over 5% plus 0.005 atoms a nm² in the last 30, unless they swing. A swing's mean can depend on the time steps. The metal and each calculated compound of the film's two elements can grow, with no barrier to nucleation or to mixing, though a bare metal atom reaches a compound only through its pure solid, and one atomic layer of the earlier film can react in each cycle, or in the whole of a reactant's run by itself. Many windows rest on that depth. Si or B that nothing takes up stays adsorbed, so its dose limits itself by assumption. Bare foreign adatoms that are under 1e-20 a site name no solid, unless the face also holds islands of them, or bare carbon chains.", "crowding": "A fragment's binding weakens as in DFT's layers of it, or of one with the same two or more atoms other than H, and steeply beyond the densest, which a small cell can make too sharp for a large ligand. Any other, and NH3, is raised by the layer's spreading pressure times its van der Waals footprint, and if it's volatile by at most its binding. Any attraction in DFT's layers is left out, unless single atoms gather into islands. A gas with a calculated vapour pressure counts as volatile above 1e-4 Pa, a sharp switch that can itself start or stop the growth. Only this cycle's own layers lend their curves, so another cycle on this face may crowd the same fragment differently. A molecule that may lie on top of the layer takes almost no room, so one that evaporates slowly can pile up past a layer. A metal complex's saddle is raised as its reactants are, and any other by the mean of its two sides. There are no hydrogen bonds between unlike species, so NH3 and H2O are hindered too much. In 5678 of our rev-vdW-DF2 calculations of a fragment or a saddle in a layer of another, made after this rule was chosen, the mean rise was 0.52 eV, and 0.80 eV by this rule, whose mean error was 0.50 eV (77% of the rises' mean size). 40% of those layers were of O, CO, Cl or F, and 75% on pure metals. A full layer can jam, since a step's products need their whole size in it, which can give a false lack of growth. Growth can be very sensitive to those sizes: making one residue 7% smaller cut one cycle's a hundredfold, and giving fragments that differ only in H their own sizes, in place of one, moved some onsets by over 200 K, in several functionals alike. The model also assumes that H crowds only H, that bare metal atoms crowd only each other, that a co-reactant's own O, N, halogen, Si, B, Al or Zn species crowd only each other (but for O beside a halide or oxide precursor), and that all the rest crowd each other. In DFT's layers those groups do crowd each other. The assumption stands in for a real layer's defects and for reactions on top of it, so the groups' amounts can add up to more than a real face holds. One further run has a single group."}, "checks_against_measurements": ["This model missed our pass mark against published processes (70% of each outcome right, and temperatures within 50 K, better than guessing their median and 75% in order). So did an earlier version, whose cases guided its changes. It ran at its own doses, on flat faces, and is fitted to no case, but wasn't built blind to any. Growth counted, self-limited or not, at any temperature that the paper tried, unless one foreign solid stayed favoured. The figures are rev-vdW-DF2's. Its new cases are too few for a pass. Of 6 processes that grew the metal, it grew it in 3, but all of those are just old cases with one more dose. In 6 that grew an oxide or a nitride, it grew no metal, but nothing else either. For 7 precursors, its temperatures of decomposition were a mean 219 K from the published ones (42% of the absolute temperature; +162 K with its sign), or 120 K (23%; +40 K) if their carbon can become graphite, against 85 K for guessing their median. Many of the published ones are only upper bounds, and one is disputed. On the old cases, which are no test of the changes, it grew the metal in 19 of the 24 that did (RPBE in 4, and rev-vdW-DF2 in 2 if every adsorbate crowds every other), and wrongly in 3 of the 11 that didn't. It was off by 78 K (16%; +58 K) in 18 lowest reported temperatures of growth, against 47 K for guessing, and by 267 K (50%; +255 K) in 8 of decomposition, or 126 K (24%; +37 K) with graphite, against 86 K. Temperatures outside 50 to 650 °C count as those ends, and without graphite 9 of the 15 precursors didn't decompose below 650 °C. Most of the processes that grew the metal burn the ligands of Ru, Rh or Ir, and none confirms the model's growth from a chloride, or of a silicide or an aluminide.", "The model also missed our pass mark on published processes for Co, Cu, Ni, Pt, W and four nitrides, with no silicide or aluminide among them. They were listed beforehand, but the model was then changed after runs on closely related cycles, and a few weren't calculated. In rev-vdW-DF2 it grew the metal in 13 of 15 that did (7 if every adsorbate crowds every other, and 4 in RPBE), though two of those were only a Cu precursor's own decomposition. The count stayed at 13 until more of nitrogen's steps were added, which made it 14, but that came after these results had been seen, so the gain is no test. It grew the metal in just 2 of 12 more that had been set aside as poorer tests. It grew a conducting nitride in 2 of 10 that did, and only from 450 °C. Of 28 that gave an oxide, another nitride or nothing, it wrongly grew the conductor in 11 (4 with that crowding), and nothing in 14. With O₂ or O₃ as the only co-reactant, all 12 processes of Co, Cu, Ni and W really gave oxides, but it gave the metal in 7. It was off by a mean 122 K (23% of the absolute temperature; +89 K with its sign) in 11 lowest reported temperatures of growth, most of all on the nitrides, against 79 K for guessing their median. In 11 temperatures of decomposition, many only bounds and none on Cu or Ni, it was off by 264 K (51%; +264 K), or 135 K (26%; +84 K) with graphite, against 66 K. Those figures count as 650 °C the 2 that didn't grow below that, and the 7 that didn't decompose (1 with graphite).", "Against the tabulated enthalpies of 26 whole reactions of 12 precursors (halides, carbonyls and RuO₄), for each molecule of precursor, the mean absolute error was 1.57 eV (47% of the mean size) in rev-vdW-DF2, 1.59 (47%) in r²SCAN+rVV10, 1.94 (57%) in optB88-vdW and 1.76 (52%) in RPBE. Every one was too far uphill in every method, so the methods' spread doesn't show this error. VASP repeated three of them in all but RPBE, and was a further 0.05 to 0.36 eV uphill (2% to 13% of the error). In rev-vdW-DF2, 93 differences between them of over 0.3 eV (5.1 on average) were 15% off, and 95% had the right sign. So rev-vdW-DF2 missed our pass mark (0.5 eV and 15%). For 3 that burn two precursors' ligands, the mean absolute error was 5.53 eV (8.9% of the mean size) in rev-vdW-DF2, 4.46 (7.1%) in r²SCAN+rVV10, 5.67 (9.1%) in optB88-vdW and 4.88 (7.8%) in RPBE. So rev-vdW-DF2 missed our pass mark (the same).", "Against 15 barriers of small molecules on Ru, Rh, Ir and NiAl, derived from measurements (three are those of functionals that match molecular beams, one of them RPBE), the mean absolute error was 0.41 eV (46% of the mean size) in rev-vdW-DF2, 0.50 (55%) in r²SCAN+rVV10, 0.35 (39%) in optB88-vdW and 0.16 (18%) in RPBE. On average rev-vdW-DF2 put the 7 from the gas 0.56 eV (77%) too low, the 5 splittings on the surface 0.29 eV (31%) too low and the 3 recombinations 0.28 eV (22%) too high. In rev-vdW-DF2, 29 differences between them of over 0.2 eV (0.87 on average) were 58% off, and 86% had the right sign. So rev-vdW-DF2 missed our pass mark (0.2 eV and 25%, with differences under 50% off and 85% right in sign). RPBE met it. Trends between faces are barely tested. No measured case had a halogen, a precursor or a large ligand, or was on Mo or a silicide.", "Against 9 binding energies of H, O and small molecules on Ru, Rh and Ir, derived from measurements, the mean absolute error was 0.33 eV (29% of the mean size) in rev-vdW-DF2, 0.49 (43%) in r²SCAN+rVV10, 0.33 (29%) in optB88-vdW and 0.29 (25%) in RPBE. In rev-vdW-DF2, all of them were too strong. RPBE's error is mostly that of NH₃ and two alkanes, which it binds too weakly or not at all. In rev-vdW-DF2, 7 differences between them of over 0.2 eV (0.61 on average) were 25% off, and 100% had the right sign. So rev-vdW-DF2 missed our pass mark (0.2 eV and 25%, with differences under 50% off and 85% right in sign). Trends between faces are barely tested. No measured case had a halogen, a precursor or a large ligand, or was on Mo or a compound."], "this_network": {"fragments": 25, "steps": {"with a saddle": 28, "with no saddle on their lowest proposed path": 3, "with an estimated top": 3, "dropped, since a fragment of theirs falls apart by itself": 1}, "layers": 6}, "how_steps_are_given": "Each functional's list is the reaction energy and the barrier (electronic, in eV), and log10 of the rate constant per second at 200, 300 and 400 °C. All are for the bare face, and count from reactants that lie apart, so crowding changes them. A rate is the constant times each reactant's coverage, and a landing's is for one site at its dose's pressure. The bonds and the prefactor are rev-vdW-DF2's, and the prefactor goes with the electronic barrier at 300 °C. The lists of fastest steps rank only scissions, chosen transfers and desorption, and not additions or most other reverse steps, which may be faster.", "cycle": {"simulation": "rev-vdW-DF2's at 375 °C", "outcome": "self-limited growth; a dose converts or removes nearly all of the main solid within reach, so the amounts may depend on that assumed depth", "its last cycle's balance for each Mo atom, to two figures, without traces but with side reactions, which an endless supply of gas can make huge": "MoBr4(g) + 3 SiH4(g) → MoSi2(s) + 0.81 SiBr4(g) + 0.13 SiHBr3(g) + 5.7 H2(g) + 0.36 HBr(g)", "route": "One closed route along that cycle's net flows, for one unit of MoSi2. Others run beside it, so its net reaction needn't be the balance. On balance this route takes up no H2.", "net": {"reaction": "MoBr4(g) + 3 SiH4(g) → MoSi2(s) + SiBr4(g) + 6 H2(g)", "electronic energy, and free energy at 200, 300 and 400 °C with each gas at 1 bar, in eV": {"rev-vdW-DF2": [-3.99, -5.3, -5.54, -5.79], "r²SCAN+rVV10": [-3.75, -5.07, -5.31, -5.56], "optB88-vdW": [-3.3, -4.61, -4.85, -5.11], "RPBE": [-2.99, -4.31, -4.54, -4.8]}, "agreement": "The functionals agree on the sign at 300 °C, where they differ by up to 1.00 eV, or 20% of its mean size.", "by_other_methods": {"about": "Enthalpy at 298 K, partly from measurement. The gases and the solid's free atoms are in each method, in Gaussians, with rev-vdW-DF2's vibrations. The atoms condense by their elements' measured enthalpies of sublimation (CRC Handbook, 2000), and a compound forms from its elements in rev-vdW-DF2. It has no spin–orbit coupling, whose lowering of a heavy atom would put deposition further downhill. No rate or simulation uses it. Against the tabulated enthalpies of 12 reductions of gaseous halides and oxides by H₂, the mean absolute error was 0.46 eV (20% of the mean size) in ωB97M-V, 0.55 (23%) in ωB97M(2) and 0.35 (15%) in CCSD(T). So ωB97M-V missed our pass mark (0.5 eV and 15%). On the 26 reactions by which the slabs' methods were checked, the mean absolute error was 0.72 eV (21% of the mean size) in ωB97M-V, 0.85 (25%) in ωB97M(2) and 0.32 (9.4%) in CCSD(T). On the 3 that burn ligands, the mean absolute error was 1.68 eV (2.7% of the mean size) in ωB97M-V, 1.68 (2.7%) in ωB97M(2) and 0.32 (2.1%) in CCSD(T) (on the 1 that gave a value). No scored case had Rh or Ir.", "enthalpy_at_25_°C_eV": {"CCSD(T)": -5.12, "ωB97M-V": -4.99, "ωB97M(2)": -4.64}}}, "doses": [{"dose": "MoBr4", "sum": "4/5 MoSi2(s) + MoBr4(g) → 3/5 Mo3Si(s) + SiBr4(g)", "steps": [{"step": "MoBr4(g) → MoBr4*", "rev-vdW-DF2": [-5.46, 0.0, 3.6, 3.6, 3.5], "r²SCAN+rVV10": [-5.47, 0.0, 3.6, 3.6, 3.5], "optB88-vdW": [-5.34, 0.0, 3.6, 3.6, 3.5], "RPBE": [-3.37, 0.0, 3.6, 3.6, 3.5]}, {"step": "MoBr4* → MoBr3* + Br*", "rev-vdW-DF2": [0.37, 0.54, 7.3, 8.3, 9.0], "r²SCAN+rVV10": [0.55, 0.55, 8.0, 9.0, 9.7], "optB88-vdW": [0.32, 0.49, 7.9, 8.8, 9.4], "RPBE": [0.2, 0.43, 8.6, 9.3, 9.9], "bonds_at_the_saddle": "Mo–Br 3.72 Å", "log10_prefactor": 13.1}, {"step": "MoBr3* → MoBr2* + Br*", "note": "Its lowest proposed path only rose, with no saddle, so the barrier is a lower bound for that path.", "rev-vdW-DF2": [0.1, 0.1, 11.7, 11.8, 11.9], "r²SCAN+rVV10": [0.09, 0.09, 12.3, 12.5, 12.7], "optB88-vdW": [0.08, 0.08, 11.7, 11.9, 11.9], "RPBE": [0.04, 0.04, 11.9, 12.0, 12.1], "log10_prefactor": 12.6}, {"step": "MoBr2* → MoBr* + Br*", "rev-vdW-DF2": [0.61, 1.5, 3.5, 4.9], "r²SCAN+rVV10": [0.71, 1.15, 0.8, 3.0, 4.5], "optB88-vdW": [0.54, 1.06, 1.8, 3.7, 5.1], "RPBE": [0.33, 1.07, 1.8, 3.7, 5.1], "bonds_at_the_saddle": "Mo–Br 3.48 Å", "log10_prefactor": 13.1}, {"step": "MoBr* → Mo* + Br*", "rev-vdW-DF2": [0.62, 0.83, 3.9, 5.4, 6.5], "r²SCAN+rVV10": [0.75, 0.9, 3.2, 4.8, 6.0], "optB88-vdW": [0.63, 0.84, 3.8, 5.3, 6.4], "RPBE": [0.83, 1.0, 2.0, 3.9, 5.2], "bonds_at_the_saddle": "Mo–Br 4.88 Å", "log10_prefactor": 12.7}, {"step": "Mo* → Mo(s)", "reaction_energy_eV": {"rev-vdW-DF2": -1.89, "r²SCAN+rVV10": -2.04, "optB88-vdW": -1.8, "RPBE": -1.8}}, {"step": "SiBr4* → SiBr4(g)", "rev-vdW-DF2": [2.52, 2.52, -9.9, -5.4, -2.3], "r²SCAN+rVV10": [2.35, 2.35, -8.1, -3.9, -1.0], "optB88-vdW": [2.55, 2.55, -10.3, -5.8, -2.6], "RPBE": [0.96, 0.96, 6.7, 8.3, 9.4], "log10_prefactor": 16.7}, {"step": "SiBr3* + Br* → SiBr4*", "rev-vdW-DF2": [0.6, 0.93, 2.1, 3.9, 5.1], "r²SCAN+rVV10": [0.62, 0.93, 2.1, 3.8, 5.0], "optB88-vdW": [0.57, 0.89, 2.5, 4.2, 5.4], "RPBE": [0.61, 0.92, 2.3, 4.0, 5.2], "bonds_at_the_saddle": "Br–Si 3.89 Å", "log10_prefactor": 12.0}, {"step": "SiBr2* + Br* → SiBr3*", "rev-vdW-DF2": [0.41, 0.54, 6.4, 7.4, 8.1], "r²SCAN+rVV10": [0.38, 0.52, 6.6, 7.6, 8.3], "optB88-vdW": [0.44, 0.54, 6.4, 7.4, 8.1], "RPBE": [0.3, 0.41, 7.8, 8.6, 9.1], "bonds_at_the_saddle": "Si–Br 3.87 Å", "log10_prefactor": 12.2}, {"step": "SiBr* + Br* → SiBr2*", "rev-vdW-DF2": [0.07, 0.47, 7.4, 8.2, 8.9], "r²SCAN+rVV10": [0.16, 0.54, 6.7, 7.7, 8.4], "optB88-vdW": [0.09, 0.5, 7.1, 8.0, 8.7], "RPBE": [0.14, 0.54, 6.7, 7.7, 8.4], "bonds_at_the_saddle": "Si–Br 4.34 Å", "log10_prefactor": 12.4}, {"step": "3/5 MoSi2(s) → 1/5 Mo3Si(s) + Si*", "times": "3", "reaction_energy_eV": {"rev-vdW-DF2": 0.26, "r²SCAN+rVV10": 0.3, "optB88-vdW": 0.15, "RPBE": 0.34}}, {"step": "1/2 Mo(s) + Si* → 1/2 MoSi2(s)", "times": "2", "reaction_energy_eV": {"rev-vdW-DF2": -0.36, "r²SCAN+rVV10": -0.43, "optB88-vdW": -0.25, "RPBE": -0.44}}, {"step": "Br* + Si* → SiBr*", "rev-vdW-DF2": [0.43, 0.47, 7.5, 8.3, 9.0], "r²SCAN+rVV10": [0.5, 0.58, 6.3, 7.4, 8.1], "optB88-vdW": [0.46, 0.48, 7.4, 8.3, 8.9], "RPBE": [0.43, 0.48, 7.3, 8.2, 8.9], "bonds_at_the_saddle": "Si–Br 3.31 Å", "log10_prefactor": 12.5}]}, {"dose": "SiH4", "sum": "3/5 Mo3Si(s) + 3 SiH4(g) → 9/5 MoSi2(s) + 6 H2(g)", "steps": [{"step": "SiH4(g) → SiH4*", "times": "3", "rev-vdW-DF2": [-1.29, 0.0, 5.2, 5.1, 5.1], "r²SCAN+rVV10": [-1.41, 0.0, 5.2, 5.1, 5.1], "optB88-vdW": [-1.13, 0.0, 5.2, 5.1, 5.1], "RPBE": [-0.62, 0.0, 5.2, 5.1, 5.1]}, {"step": "SiH4* → SiH3* + H*", "times": "3", "rev-vdW-DF2": [0.03, 0.03, 12.8, 12.9, 12.9], "r²SCAN+rVV10": [0.13, 0.13, 11.9, 12.3, 12.5], "optB88-vdW": [-0.03, 0.02, 12.8, 12.9, 12.9], "RPBE": [0.02, 0.03, 12.7, 12.8, 12.8], "bonds_at_the_saddle": "Si–H 2.40 Å", "log10_prefactor": 13.1}, {"step": "SiH3* → SiH2* + H*", "times": "3", "rev-vdW-DF2": [-0.27, 0.22, 11.5, 11.8, 12.1], "r²SCAN+rVV10": [-0.34, 0.22, 11.4, 11.8, 12.0], "optB88-vdW": [-0.21, 0.26, 11.0, 11.4, 11.7], "RPBE": [-0.18, 0.23, 11.3, 11.7, 12.0], "bonds_at_the_saddle": "Si–H 2.51 Å", "log10_prefactor": 13.7}, {"step": "SiH2* → SiH* + H*", "times": "3", "note": "Its top isn't a converged saddle, but is held where a learned potential's was.", "rev-vdW-DF2": [0.09, 0.1, 12.3, 12.4, 12.5], "r²SCAN+rVV10": [0.13, 0.13, 12.1, 12.3, 12.4], "optB88-vdW": [0.07, 0.11, 12.2, 12.3, 12.5], "RPBE": [0.11, 0.11, 12.2, 12.4, 12.5], "log10_prefactor": 13.3}, {"step": "SiH* → Si* + H*", "times": "3", "rev-vdW-DF2": [-0.04, 0.19, 11.4, 11.7, 11.9], "r²SCAN+rVV10": [0.05, 0.3, 10.2, 10.7, 11.0], "optB88-vdW": [-0.04, 0.2, 11.3, 11.6, 11.8], "RPBE": [0.06, 0.26, 10.6, 11.1, 11.3], "bonds_at_the_saddle": "Si–H 2.08 Å", "log10_prefactor": 13.3}, {"step": "5/4 Mo3Si(s) + Si* → 3/4 Mo5Si3(s)", "times": "0.48", "reaction_energy_eV": {"rev-vdW-DF2": -0.4, "r²SCAN+rVV10": -0.45, "optB88-vdW": -0.32, "RPBE": -0.5}}, {"step": "1/7 Mo5Si3(s) + Si* → 5/7 MoSi2(s)", "times": "2.52", "reaction_energy_eV": {"rev-vdW-DF2": -0.23, "r²SCAN+rVV10": -0.28, "optB88-vdW": -0.11, "RPBE": -0.3}}, {"step": "2 H* → H2*", "times": "6", "rev-vdW-DF2": [-0.14, 0.15, 11.0, 11.3, 11.5], "r²SCAN+rVV10": [-0.21, 0.1, 11.5, 11.7, 11.8], "optB88-vdW": [-0.1, 0.22, 10.3, 10.7, 11.0], "RPBE": [-0.2, 0.11, 11.4, 11.6, 11.8], "bonds_at_the_saddle": "H–H 1.38 Å", "log10_prefactor": 12.6}, {"step": "H2* → H2(g)", "times": "6", "rev-vdW-DF2": [0.61, 0.61, 8.6, 9.6, 10.3], "r²SCAN+rVV10": [0.69, 0.69, 7.7, 8.9, 9.7], "optB88-vdW": [0.55, 0.55, 9.3, 10.1, 10.7], "RPBE": [0.38, 0.38, 11.1, 11.6, 12.0], "log10_prefactor": 15.0}]}]}, "competing_reactions": {"fastest_steps_of_each_reactant_and_ligand": {"MoBr4*": [{"step": "MoBr4* → MoBr3* + Br*", "values": "as above"}, {"step": "MoBr4* + SiH3* → MoBr3* + SiH3Br*", "rev-vdW-DF2": [0.49, 0.7, 5.8, 7.1, 8.0], "r²SCAN+rVV10": [0.67, 0.67, 6.3, 7.6, 8.6], "optB88-vdW": [0.48, 0.68, 6.0, 7.3, 8.2], "RPBE": [0.36, 0.7, 5.8, 7.1, 8.1], "bonds_at_the_saddle": "Mo–Br 4.37 Å, Br–Si 3.06 Å", "log10_prefactor": 13.3}, {"step": "MoBr4* + Si* → MoBr3* + SiBr*", "rev-vdW-DF2": [0.8, 1.08, 1.8, 3.8, 5.2], "r²SCAN+rVV10": [1.05, 1.11, 1.4, 3.5, 5.0], "optB88-vdW": [0.77, 1.05, 2.1, 4.1, 5.4], "RPBE": [0.62, 1.02, 2.4, 4.3, 5.6], "bonds_at_the_saddle": "Mo–Br 3.72 Å, Br–Si 2.65 Å", "log10_prefactor": 13.3}, {"step": "MoBr4* → MoBr4(g)", "rev-vdW-DF2": [5.46, 5.46, -38.5, -28.6, -21.7], "r²SCAN+rVV10": [5.47, 5.47, -38.7, -28.8, -21.8], "optB88-vdW": [5.34, 5.34, -37.3, -27.6, -20.8], "RPBE": [3.37, 3.37, -16.3, -10.3, -6.0], "log10_prefactor": 19.4}], "SiH4*": [{"step": "SiH4* → SiH3* + H*", "values": "as above"}, {"step": "SiH4* → SiH4(g)", "rev-vdW-DF2": [1.29, 1.29, 1.9, 4.3, 5.9], "r²SCAN+rVV10": [1.41, 1.41, 0.6, 3.2, 5.0], "optB88-vdW": [1.13, 1.13, 3.5, 5.6, 7.1], "RPBE": [0.62, 0.62, 9.0, 10.2, 10.9], "log10_prefactor": 15.6}, {"step": "SiH4* + Br* → SiH3* + HBr*", "rev-vdW-DF2": [1.27, 1.27, -0.5, 1.9, 3.5], "r²SCAN+rVV10": [1.4, 1.4, -1.7, 1.0, 2.8], "optB88-vdW": [1.28, 1.28, -0.6, 1.7, 3.4], "RPBE": [1.2, 1.22, -0.3, 2.0, 3.6], "bonds_at_the_saddle": "Si–H 2.44 Å, H–Br 1.48 Å", "log10_prefactor": 13.1}], "H2*": [{"step": "H2* → 2 H*", "rev-vdW-DF2": [0.14, 0.29, 10.7, 11.1, 11.4], "r²SCAN+rVV10": [0.21, 0.31, 10.4, 10.9, 11.2], "optB88-vdW": [0.1, 0.32, 10.4, 10.8, 11.2], "RPBE": [0.2, 0.31, 10.5, 10.9, 11.2], "bonds_at_the_saddle": "H–H 1.38 Å", "log10_prefactor": 13.6}, {"step": "H2* → H2(g)", "values": "as above"}, {"step": "H2* + Br* → HBr* + H*", "rev-vdW-DF2": [1.39, 1.39, -1.6, 0.8, 2.5], "r²SCAN+rVV10": [1.48, 1.48, -2.6, 0.0, 1.8], "optB88-vdW": [1.4, 1.4, -1.8, 0.6, 2.4], "RPBE": [1.39, 1.39, -1.7, 0.7, 2.5], "bonds_at_the_saddle": "H–H 1.99 Å, H–Br 1.48 Å", "log10_prefactor": 13.0}]}, "the_precursor_alone": {"about": "One dose and purge of the precursor on the clean face at 400 °C, in rev-vdW-DF2's simulation.", "gases_given_off_less_taken_up_per_nm2": {"MoBr4(g)": -10, "SiBr4(g)": 5.5, "MoBr3(g)": 0.99}, "left_on_each_nm2": {"MoBr4*": 2.3, "SiBr3*": 1.2, "SiBr4*": 0.46, "SiBr2*": 0.075}, "doubt": "For its gases to leave at 400 °C, the model's crowding has to weaken their binding: MoBr3's by at least 2.5 eV. On a real face they may stay, or react in another way.", "one_of_its_routes": "MoBr4(g) → MoBr4*", "steps": [{"step": "MoBr4(g) → MoBr4*", "values": "as above"}]}, "by_thermodynamics": {"about": "Each reactant's most favourable overall reaction by itself or with the film, whatever its rate, among the calculated solids and this network's gases, by rev-vdW-DF2's free energy at 300 °C.", "MoBr4": {"reaction": "8/7 MoSi2(s) + MoBr4(g) → 3/7 Mo5Si3(s) + SiBr4(g)", "electronic energy, and free energy at 200, 300 and 400 °C with each gas at 1 bar, in eV": {"rev-vdW-DF2": [-1.67, -1.53, -1.5, -1.47], "r²SCAN+rVV10": [-1.45, -1.31, -1.28, -1.25], "optB88-vdW": [-1.63, -1.49, -1.46, -1.43], "RPBE": [-1.31, -1.17, -1.14, -1.11]}, "agreement": "The functionals agree on the sign at 300 °C, where they differ by up to 0.36 eV, or 27% of its mean size."}, "SiH4": {"reaction": "SiH4(g) → Si(s) + 2 H2(g)", "electronic energy, and free energy at 200, 300 and 400 °C with each gas at 1 bar, in eV": {"rev-vdW-DF2": [-0.24, -0.74, -0.84, -0.94], "r²SCAN+rVV10": [-0.18, -0.69, -0.78, -0.88], "optB88-vdW": [-0.2, -0.7, -0.8, -0.9], "RPBE": [0.0, -0.51, -0.6, -0.7]}, "agreement": "The functionals agree on the sign at 300 °C, where they differ by up to 0.24 eV, or 32% of its mean size."}, "H2": "none"}, "decomposition_in_the_gas": {"method": "Single points in Gaussian bases in our DFT code, on PBE0-D3(BJ) structures, for the single steps that a search with the learned potential OrbMol-v2 found likeliest. Saddles have transition-state theory's rates, and bonds that break without one a ceiling, from rejoining at every collision. The rates are for 10 Pa of the vapour in 100 Pa of N2, and are forward ones alone, so less is lost where the products rejoin. Surfaces, chains and routes of several steps aren't counted, and can be far faster. Against 5 measured rates of silanes' and aluminium alkyls' eliminations at high pressure, the rates were off by a mean factor of 18.1 in ωB97M-V, 19.8 in PBE0-D3(BJ) and 86.0 in r²SCAN-D4. As free-energy barriers, in ωB97M-V, 8 differences between them of over 0.2 eV (0.68 on average) were 29% off, and 100% had the right sign. So ωB97M-V missed our pass mark (tenfold, with differences under 50% off and 85% right in sign). No transition metal's rate was checked, nor the slowing at low pressure. These rates aren't in the simulation.", "MoBr4": {"fastest_at_400_°C": "MoBr4 → MoBr3 + Br", "log10 of a ceiling on the calculated channels' forward rate per second at 200, 300 and 400 °C": {"ωB97M-V": [-12.1, -7.7, -4.7], "PBE0-D3(BJ)": [-14.4, -9.6, -6.3], "r²SCAN-D4": [-16.7, -11.4, -7.8], "ωB97M(2)": [-14.8, -9.8, -6.5], "CCSD(T)": [-13.7, -9.0, -5.8]}}, "SiH4": {"fastest_at_400_°C": "SiH4 → SiH2 + H2", "doubts": ["This molecule is one of the check's. At 837 °C and high pressure, ωB97M-V's rate for single molecules is 7.4 times too slow."], "log10 of the calculated channels' forward rate per second at 200, 300 and 400 °C": {"ωB97M-V": [-13.9, -9.4, -6.3], "PBE0-D3(BJ)": [-14.8, -10.2, -6.9], "r²SCAN-D4": [-15.2, -10.5, -7.2], "ωB97M(2)": [-14.9, -10.2, -7.0], "CCSD(T)": [-14.4, -9.8, -6.7]}}, "H2": {"fastest_at_400_°C": "H2 → 2 H", "log10 of a ceiling on the calculated channels' forward rate per second at 200, 300 and 400 °C": {"ωB97M-V": [-39.8, -31.6, -25.8], "PBE0-D3(BJ)": [-38.0, -30.1, -24.5], "r²SCAN-D4": [-39.4, -31.3, -25.6], "ωB97M(2)": [-39.8, -31.6, -25.8], "CCSD(T)": [-40.2, -31.9, -26.1]}}}}, "simulated_growth": {"about": "Simulated every 25 °C. Growth is the metal's atoms a nm² in the last cycle, and counts from 0.15. It's unlimited, as in chemical vapour deposition, if it's over 30 or if a dose of the precursor by itself still deposits over a quarter as much after 200 to 1,900 s of it, on the shared steps, which lack any traps or routes that this cycle's add. That deposit may then still be changing, by tenfold or more. What one reactant deposits otherwise is named at about that share, and etching is a net loss of the metal. Such rates assume an endless supply of gas. Self-limited growth needn't be saturated, since the cycle may clear the residues that stop a reactant by itself. A window is where growth is self-limited, the metal's share of the deposit is within 9 at.% of the film's, the precursor doesn't go on depositing with its residues, and no foreign solid is named. One is named only if it's favoured at the end of every dose (in unlimited growth, of the precursor's), among the elements and the incomplete set of compounds, nearly all binary, that were calculated. The face also has to hold over one atom a nm² of each of its foreign elements, even if only in whole ligands, so a solid may be favoured within a window too. Of several, the one that gains most for each of its atoms is named, though another may be more stable. All four functionals put every checked deposition from a halide, a carbonyl or RuO4 too far uphill, by about half of its enthalpy's mean size, so a lack of growth, or etching, may be false even where they agree.", "doubt": "Any metal from the precursor by itself grows at this compound face's rates, though it would soon cover the face, so such growth may be false. MoBr3 leaves as fast as its vapour pressure in the model allows at 350 to 400 °C in rev-vdW-DF2; 400 to 500 °C in r²SCAN+rVV10; 375 to 425 °C in optB88-vdW. That rate is an upper bound, and the pressure can be several powers of ten off, so any etching, onset or end of growth there is unsure. In rev-vdW-DF2 at 350 to 400 °C a dose converts or removes nearly all of the main solid in the one layer within reach, so with a deeper reach it might go on.", "rev-vdW-DF2": {"outcomes": {"50 to 325 °C": "no growth of MoSi2", "350 to 575 °C": "self-limited growth; a dose converts or removes nearly all of the main solid within reach, so the amounts may depend on that assumed depth", "600 to 650 °C": "unlimited growth; a dose converts or removes nearly all of the main solid within reach, so the amounts may depend on that assumed depth"}, "°C": [100, 150, 200, 250, 300, 350, 400], "Mo in a cycle": [0, 0, 0, 0, 0.018, 15, 16], "Si in a cycle": [0, 0, 0, 0, 0.036, 30, 33], "Mo from the precursor alone": [0, 0.013, 0, 0.019, 0.013, 0, 0], "at_325_°C_where_the_cycles_give_no_growth": {"left_on_each_nm2": {"Si*": 15, "MoBr4*": 2.3}, "most_limiting_step": "Br* + H* → HBr*, in the dose and purge of H2. Its barrier on the bare face is 1.31 eV. Made ten times faster both ways, it raises the growth a few cycles later from 0.078 to 11, the most of 14 tried that pile up no residue. Over the last 20 of 200 more cycles the mean growth is 11 with that haste, and 0.078 without."}}, "r²SCAN+rVV10": {"outcomes": {"50 to 350 °C": "no growth of MoSi2", "425 to 650 °C": "self-limited growth; a dose converts or removes nearly all of the main solid within reach, so the amounts may depend on that assumed depth"}, "°C": [100, 150, 200, 250, 300, 350, 400], "Mo in a cycle": [0, 0, 0, 0, 0, 0.029, 9.9], "Si in a cycle": [0, 0, 0, 0, 0, 0.057, 20], "Mo from the precursor alone": [0, 0, 0.0053, 0, 0.0065, 0, 0.014], "at_350_°C_where_the_cycles_give_no_growth": {"left_on_each_nm2": {"Si*": 16, "MoBr4*": 2.3}, "most_limiting_step": "Br* + H* → HBr*, in the dose and purge of H2. Its barrier on the bare face is 1.33 eV. Made ten times faster both ways, it raises the growth a few cycles later from 0.029 to 0.23, the most of 12 tried that pile up no residue. Over the last 20 of 200 more cycles the mean growth is 0.23 with that haste, and 0.029 without."}}, "optB88-vdW": {"outcomes": {"50 to 325 °C": "no growth of MoSi2", "350 to 600 °C": "self-limited growth; a dose converts or removes nearly all of the main solid within reach, so the amounts may depend on that assumed depth", "625 to 650 °C": "unlimited growth; a dose converts or removes nearly all of the main solid within reach, so the amounts may depend on that assumed depth"}, "°C": [100, 150, 200, 250, 300, 350, 400], "Mo in a cycle": [0, 0, 0, 0, 0.013, 16, 19], "Si in a cycle": [0, 0, 0, 0, 0.026, 32, 37], "Mo from the precursor alone": [0.0069, 0.0066, 0.012, 0, 0, 0, 0], "at_325_°C_where_the_cycles_give_no_growth": {"left_on_each_nm2": {"Si*": 14, "MoBr4*": 2.3}, "most_limiting_step": "MoBr* → Mo* + Br*, in the dose and purge of H2. Its barrier on the bare face is 0.84 eV. Made ten times faster both ways, it raises the growth a few cycles later from 0.065 to 15, the most of 14 tried that pile up no residue. Over the last 20 of 200 more cycles the mean growth is 8.2 with that haste, and 0.065 without. It makes a bare adatom, which real growth may not need."}}, "RPBE": {"outcomes": {"50 to 175 °C": "no growth of MoSi2", "275 to 525 °C": "self-limited growth; a dose converts or removes nearly all of the main solid within reach, so the amounts may depend on that assumed depth", "550 to 650 °C": "etching; a dose converts or removes nearly all of the main solid within reach, so the amounts may depend on that assumed depth"}, "°C": [100, 150, 200, 250, 300, 350, 400], "Mo in a cycle": [0, 0, 0.95, 6.0, 11, 15, 17], "Si in a cycle": [0, 0, 1.9, 12, 21, 30, 33], "Mo from the precursor alone": [0, 0.0053, 0, 0, 0.0063, 0.081, 0.23], "at_175_°C_where_the_cycles_give_no_growth": {"left_on_each_nm2": {"Si*": 14, "MoBr4*": 2.2, "MoBr3*": 0.07}, "most_limiting_step": "SiBr2* → SiBr2(g), in the dose and purge of MoBr4. Its barrier on the bare face is 1.96 eV. Made ten times faster both ways, it raises the growth a few cycles later from 0.15 to 0.56, the most of 15 tried that pile up no residue. Over the last 20 of 200 more cycles the mean growth is 0.54 with that haste, and 0.15 without."}}, "rev-vdW-DF2, if a metal atom can join or leave the film with one halogen, as at a kink": {"50 to 300 °C": "no growth of MoSi2", "325 to 500 °C": "self-limited growth; a dose converts or removes nearly all of the main solid within reach, so the amounts may depend on that assumed depth", "525 to 650 °C": "unlimited growth; a dose converts or removes nearly all of the main solid within reach, so the amounts may depend on that assumed depth"}}, "one_simulated_cycle": {"about": "Cycle 18 of rev-vdW-DF2's simulation at 375 °C, on each nm². Only the largest amounts are given.", "doses": [{"dose": "MoBr4", "gases_given_off_less_taken_up": {"MoBr4(g)": -16, "SiBr4(g)": 12, "MoBr3(g)": 0.34, "SiBr2(g)": 0.03}, "left_after_its_purge": {"MoBr4*": 2.4, "SiBr3*": 1.6, "SiBr4*": 0.65, "SiBr2*": 0.073}, "change_in_solids": {"Mo3Si(s)": 5.9, "MoSi2(s)": -5.0, "Mo(s)": 0.65}}, {"dose": "SiH4", "gases_given_off_less_taken_up": {"H2(g)": 91, "SiH4(g)": -46, "SiHBr3(g)": 2.0, "SiBr4(g)": 0.3, "SiBr2(g)": 0.22, "MoBr4(g)": 0.011, "SiH2Br2(g)": 0.0093}, "left_after_its_purge": {"Si*": 15, "MoBr4*": 2.3}, "change_in_solids": {"MoSi2(s)": 18, "Mo3Si(s)": -5.9, "Mo(s)": -0.65}}, {"dose": "H2", "gases_given_off_less_taken_up": {"HBr(g)": 5.6, "H2(g)": -2.8}, "left_after_its_purge": {"Si*": 11, "Br*": 3.0, "MoBr4*": 0.17}, "change_in_solids": {"MoSi2(s)": 2.1}}]}, "simulated_window_up_to_400_°C": {"rev-vdW-DF2": "350 to 400 °C", "r²SCAN+rVV10": "375 to 400 °C", "optB88-vdW": "350 to 400 °C", "RPBE": "200 to 400 °C", "agreement": "All have one, and share 375 to 400 °C.", "rev-vdW-DF2, if every adsorbate crowds every other": "375 to 400 °C", "rev-vdW-DF2, if a metal atom can join or leave the film with one halogen, as at a kink": "325 to 400 °C"}}